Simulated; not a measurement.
{"formula": "Fe6NiIr", "space_group": "P4/mmm", "property": "relaxed structure and formation energy", "method": {"name": "r²SCAN", "program": "dft", "known_error": "On magnetic metals in our tests, it missed measured formation enthalpies by 0.08 eV per atom and volumes by 2% on average. Its competing phases and elements may have used any of our builds. Put on one zero, their energies agreed within 0.13 meV per atom in nine of ten, but about one magnetic run in fifty ended in another state."}, "notes": ["A learned potential took the relaxation's first steps, and DFT finished it. No distortion of lower symmetry was looked for, except any that an order of spins or orbitals brings, so the crystal may be unstable against one.", "The values with spin–orbit coupling rest on a further run, with no atom moved and the spins started along c. All the others leave it out.", "The hull is built from a list of measured and predicted phases of these elements, in the same method. Most of those were relaxed by a learned potential and then loosely by DFT, which in a few left the potential's cell as it was.", "In our tests the cohesive energies of 22 transition metals missed by 0.4 eV per atom on average, and a compound carries its elements' errors in proportion.", "The states at the Fermi level are averaged over about 0.1 eV.", "A label such as Fe1 counts that element's sites, in the structure's order.", "The formation energy is relative to ferromagnetic bcc Fe, ferromagnetic fcc Ni and fcc Ir.", "Our list of phases has no other structure of this formula, so none was compared.", "r²SCAN puts the magnetic metals Cr, Fe and Co too low in energy beside many of their compounds, so one that has been made can seem unstable, most of all where that element is among its competing phases. In our tests, the formation energies of CoSb, Co₂P, Zr₂Co, HfCo₂, FeGe, FeSi and Cr₃Si lay about 0.1 to 0.2 eV per atom above measured ones, but those of Pt's alloys with Cr or Fe (CrPt₃, FePt, FePt₃ and Fe₃Pt) lay about as far below.", "The magnetic orders were compared without spin–orbit coupling, which is strong on Ir, and can change which is lowest.", "r²SCAN can give a metal moments that are too large, or that the real one lacks, and can choose the wrong order."], "structure": {"cell": {"a": 4.099, "c": 5.794}, "sites": [["Fe", "1a", 0, 0, 0], ["Fe", "1d", 0.5, 0.5, 0.5], ["Fe", "4i", 0, 0.5, 0.2564], ["Ni", "1b", 0, 0, 0.5], ["Ir", "1c", 0.5, 0.5, 0]], "relaxed_in": "r²SCAN", "before_relaxation": {"source": "a calculated one from the Open Quantum Materials Database", "space_group": "P4/mmm", "cell": {"a": 4.09, "c": 5.749}, "sites": [["Fe", "1a", 0, 0, 0], ["Fe", "1d", 0.5, 0.5, 0.5], ["Fe", "4i", 0, 0.5, 0.2572], ["Ni", "1b", 0, 0, 0.5], ["Ir", "1c", 0.5, 0.5, 0]]}}, "values": {"formation_energy_eV_per_atom": -0.095, "energy_above_hull_meV_per_atom": 22, "cohesive_energy_eV_per_atom": 5.07, "band_gap_eV": 0.0, "states_at_fermi_level_per_eV_per_atom": 0.41, "unenhanced_sommerfeld_coefficient_mJ_per_K2_per_mol_of_atoms": 0.96, "density_g_per_cm3": 10.0, "volume_Å3_per_atom": 12.17, "magnetic_order": "ferromagnetic", "kind_of_order_is_decided_in_this_method": true, "net_moment_μB_per_formula_unit": 18.75, "formation_energy_with_spin_orbit_eV_per_atom": -0.095, "band_gap_with_spin_orbit_eV": 0.0, "states_at_fermi_level_with_spin_orbit_per_eV_per_atom": 0.42, "dimensions_of_bonding": 3, "is_polar": false, "nearest_neighbours_Å": {"Fe–Fe": 2.49, "Fe–Ni": 2.49, "Fe–Ir": 2.53}, "neighbours": {"Fe1": "8 Fe at 2.53 Å, 2 Ni at 2.90 Å and 4 Ir at 2.90 Å", "Fe2": "8 Fe at 2.49 Å, 2 Ir at 2.90 Å and 4 Ni at 2.90 Å", "Fe3": "10 Fe at 2.49 to 2.97 Å, 2 Ni at 2.49 Å and 2 Ir at 2.53 Å", "Ni": "14 Fe (8 at 2.49 and 6 at 2.90 Å)", "Ir": "14 Fe (8 at 2.53 and 6 at 2.90 Å)"}, "lowest_mixture_of_other_formulas": [{"formula": "Fe13Ir3", "space_group": "P4/mmm", "share_of_atoms": 0.667, "formation_energy_eV_per_atom": -0.133, "structure_is_by_analogy": true}, {"formula": "FeNi", "space_group": "P4/mmm", "share_of_atoms": 0.226, "formation_energy_eV_per_atom": -0.105, "structure_is_from": "the Materials Project"}, {"formula": "Fe8Ni", "space_group": "I4/mmm", "share_of_atoms": 0.107, "formation_energy_eV_per_atom": -0.044, "structure_is_from": "Alexandria"}], "energy_above_that_mixture_meV_per_atom": 22}, "run_times": {"relaxation_and_ground_state": ["The learned potential PET-OMat, first guess at the structure, which DFT may not use (8 atoms): 7 s on 4 vCPUs (Intel Xeon).", "r²SCAN single point, 15 runs: from 8 s (8 atoms, 490 k-points, light settings) to 27 s (8 atoms, 864 k-points, spin-polarised) on 4 vCPUs (AMD EPYC), summing to 3.8 min.", "r²SCAN single point, 8 runs (16 atoms, spin-polarised): from 12 s (250 k-points, light settings) to 30 s (245 k-points, light settings) on 16 vCPUs (AMD EPYC), summing to 2.6 min.", "r²SCAN relaxation, 4 runs (spin-polarised): from 14 s (8 atoms, 392 k-points, 6 steps) to 38 s (16 atoms, 200 k-points, 9 steps) on 16 vCPUs, summing to 97 s.", "r²SCAN single point, 2 runs (8 atoms, 490 k-points, spin-polarised, light settings): 59 s to 3.4 min each on 4 vCPUs (AMD EPYC).", "r²SCAN single point with band energies (8 atoms, 864 k-points, bands at 205 k-points, spin-polarised): 12 s on 16 vCPUs (AMD EPYC).", "r²SCAN single point with density of states (8 atoms, 245 k-points, 1,960-point k-mesh for the density of states, spin-polarised): 8 s on 16 vCPUs (AMD EPYC).", "r²SCAN+SOC single point with density of states (8 atoms, 245 k-points, 1,960-point k-mesh for the density of states): 17 s on 16 vCPUs (AMD EPYC).", "Together these used 1.8 vCPU-hours."]}}